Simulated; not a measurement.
{"formula": "Mn2P5O16", "space_group": "P2/c", "property": "Bader charges", "method": {"name": "r²SCAN+U (U = 1.7 eV on Mn), with Bader's analysis of the density", "program": "our DFT code", "known_error": "In our tests on over 100 crystals, our DFT code's and VASP's mean charges of an element differed by 0.01 e in the median, and by about 0.3 e at most, in perchlorates, where our DFT code's match a calculation with all the electrons."}, "notes": ["Sites are numbered by element in the order of the structure's list, and are given only where an element's atoms differ by 0.05 e or more.", "A Bader charge is not an oxidation state: in a salt it's usually smaller, and in an alloy it also counts how the atoms share the space.", "Our own script averages the atoms' charges, and gives any maximum of the density on a bond between two like atoms of a non-metal or metalloid to those atoms.", "The remaining notes are on the crystal's structure and ground state.", "In our tests on oxides, the gap in r²SCAN with a U missed measured ones by 0.5 eV on average, and was about as often too wide as too narrow.", "r²SCAN+U can choose the wrong magnetic order, or give one to a crystal that really has none."], "caution": "The crystal's structure or ground state is in some doubt; see the notes after the results.", "values": {"mean_charges_e": {"Mn": 2.08, "P": 3.89, "O": -1.48}, "charges_of_unlike_sites_e": {"O1": -1.41, "O2": -1.45, "O3": -1.45, "O4": -1.6, "O5": -1.58, "O6": -1.45, "O7": -1.44, "O8": -1.43}, "mean_basin_volumes_Å3": {"Mn": 7.0, "P": 2.8, "O": 15.7}}, "structure": {"cell": {"a": 4.918, "b": 6.61, "c": 18.838, "beta": 90.14}, "sites": [["Mn", "4g", 0.2508, 0.1768, 0.4068], ["P", "2e", 0, 0.2518, 0.25], ["P", "4g", 0.2399, 0.1272, 0.5762], ["P", "4g", 0.2628, 0.4561, 0.1312], ["O", "4g", 0.0538, 0.0558, 0.9298], ["O", "4g", 0.0662, 0.3514, 0.0828], ["O", "4g", 0.1467, 0.131, 0.3048], ["O", "4g", 0.2052, 0.4039, 0.2124], ["O", "4g", 0.2191, 0.3099, 0.6334], ["O", "4g", 0.3478, 0.2168, 0.5084], ["O", "4g", 0.4242, 0.0247, 0.1126], ["O", "4g", 0.44, 0.4193, 0.3827]], "relaxed_in": "r²SCAN+U (U = 1.7 eV on Mn)", "starting_structure": "a calculated one from the Materials Project"}, "ground_state": {"method": "r²SCAN+U", "program": "our DFT code", "energy_above_hull_meV_per_atom": 14, "magnetic_order": "ferromagnetic", "kind_of_order_is_decided_in_this_method": false}, "notes_on_the_results": {"notes": ["The basins leave out 9% of the cell, where the density is under 0.001 electrons per bohr³.", "The remaining notes are on the crystal's structure and ground state.", "The magnetic order is undecided, since the lowest states are too close to rank with confidence.", "The gap depends on the order: in r²SCAN+U and on the same k-points, another state, with opposed spins and no net moment, has a gap that is 0.05 eV wider."]}, "run_times": {"this_property": ["Our DFT code, r²SCAN+U single point with Bader charges (46 atoms, 64 k-points, spin-polarised): 1.8 min on 16 vCPUs (AMD EPYC)."]}}